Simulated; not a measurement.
{"formula": "Sr3Lu4O9", "space_group": "R3", "property": "quasiparticle band gap", "method": {"name": "G₀W₀ from r²SCAN with the DFT code's correction for the incomplete basis and the self-energy's off-diagonal terms, without phonons or spin–orbit coupling, but for the values that name the coupling", "program": "The DFT code, with the basis correction and the off-diagonal terms from", "known_error": "In our tests on 3 compounds of Lu, G₀W₀ from r²SCAN with the basis correction and the self-energy's diagonal alone was 0.5 eV (8%) wider than the one measured band gap, of 5.79 eV. It lay from 0 to 0.12 eV below the 2 measured optical gaps, which excitons can lower, and differed from them by 4% in the median. Spin–orbit coupling was included in 2 of those tests. This record also has the off-diagonal terms, which usually narrow the gaps of Lu's oxides. With them and with spin–orbit coupling, in one compound of Lu, G₀W₀ from r²SCAN was 0.1 eV (1%) wider than the one measured band gap, of 5.79 eV."}, "notes": ["For the gap with spin–orbit coupling, each band edge is moved as the coupling moves it in r²SCAN.", "r²SCAN puts lutetium's filled 4f level too high, so the change that the coupling makes there may be far too large.", "Excitons absorb light below this gap: by some tens of meV in a covalent semiconductor, by up to several tenths of an eV in an oxide, and by 1 to 4 eV where molecular ions or separate groups, such as NO₂⁻ or VO₄³⁻, hold them.", "Coordinates of k are in the reciprocal axes of the conventional cell."], "caution": "Some of these results are doubtful; see the notes after them.", "structure": {"cell": {"a": 5.862, "c": 24.71}, "sites": [["Sr", "3a", 0, 0, 0], ["Sr", "3a", 0, 0, 0.1704], ["Sr", "3a", 0, 0, 0.568], ["Lu", "3a", 0, 0, 0.3047], ["Lu", "3a", 0, 0, 0.4296], ["Lu", "3a", 0, 0, 0.743], ["Lu", "3a", 0, 0, 0.8685], ["O", "9b", 0.0218, 0.6133, 0.0351], ["O", "9b", 0.0821, 0.3449, 0.4775], ["O", "9b", 0.0875, 0.7491, 0.9188]], "relaxed_in": "r²SCAN", "starting_structure": "a guess, made by putting other elements into another crystal's structure, and relaxing or resizing it with learned potentials"}, "values": {"band_gap_eV": 5.64, "gap_type": "direct, or nearly so", "valence_top_at": "Γ", "conduction_bottom_at": "Γ", "least_direct_gap_eV": 5.64, "numerical_error_eV": 0.25, "quasiparticle_weight_at_valence_top": 0.77, "quasiparticle_weight_at_conduction_bottom": 0.85, "gap_between_the_same_states_in_r²SCAN_eV": 3.81, "gap_between_the_same_states_with_bare_exchange_eV": 14.8, "band_gap_with_spin_orbit_eV": 5.45, "least_direct_gap_with_spin_orbit_eV": 5.45}, "ground_state": {"method": "r²SCAN", "program": "dft", "energy_above_hull_meV_per_atom": 53, "band_gap_eV": 3.81, "magnetic_order": "none"}, "notes_on_the_results": {"notes": ["Other k-points, in another valley or along a flat band, lie so near an edge in energy that whether the gap is direct is too close to tell. Taken at face value, the valence band is 0.04 eV lower at the zone-boundary point k = (0, 0.5, 1) than at Γ.", "On 32 k-points, with the screening and the empty bands cut off at 100 eV, G₀W₀'s gap is an unconverged 5.41 eV between the two states that form the edges with the basis correction, but before the bands mix. Extrapolating the mesh, from 16 and 32 points, changes that by 0.00 eV. The DFT code's own correction for the incomplete basis, taken from two further runs on that finer mesh, one without it and one with it and with the program's own choice of bands and screening cutoff, changes it by +0.62 eV. The self-energy's off-diagonal terms, which let the bands mix, are from one more run on that mesh, and change the gap by −0.39 eV. The numerical error is about ±0.25 eV, mostly from the basis. The basis's share of that error isn't measured for this crystal, but is taken as 40% of the correction, and at least 0.25 eV. That of the mixing isn't estimated, and is left out.", "Where r²SCAN mixes Lu's filled 4f levels into the valence top, the off-diagonal terms can undo part of that and raise the top, though no second code has checked by how much.", "The weights Z, the gaps between the same states and any remark on the bands' order are for the states before they mix.", "The compact f levels of Lu converge very slowly with the basis in GW, so where they form a band edge, the gap rests on the DFT code's correction for that basis, and may be off by a few tenths of an eV. Its accuracy isn't established for Lu, where the error may be larger.", "The quasiparticle equation is linearised, but for the off-diagonal terms' effect, which is the difference between its roots with and without them. The weights Z are from the runs without the basis correction.", "The DFT code gives the quasiparticle levels and their correction for the basis, and our own scripts extrapolate them in k-points and interpolate them onto a denser mesh of k-points."]}, "run_times": {"this_property": ["G₀W₀@r²SCAN quasiparticle energies with their ground state (16 atoms, 16 k-points, 649 bands, 100 eV screening cutoff): 92 s on 4 vCPUs (AMD EPYC).", "G₀W₀@r²SCAN quasiparticle energies with their ground state (16 atoms, 32 k-points, 649 bands, 100 eV screening cutoff): 1.7 min on 16 vCPUs (AMD EPYC).", "r²SCAN single point with band energies (16 atoms, 49 k-points, bands at 4 k-points): 18 s on 4 vCPUs (AMD EPYC).", "G₀W₀@r²SCAN quasiparticle energies without the basis correction, with their ground state (16 atoms, 32 k-points, 649 bands, 100 eV screening cutoff): 7.7 min on 4 vCPUs (Intel Xeon).", "G₀W₀@r²SCAN quasiparticle energies with the basis correction, with their ground state (16 atoms, 32 k-points, 463 bands, 100 eV screening cutoff): 9.1 min on 4 vCPUs (Intel Xeon).", "G₀W₀@r²SCAN quasiparticle energies with the basis correction and off-diagonal terms, with their ground state (16 atoms, 32 k-points, 463 bands, 100 eV screening cutoff): 5.3 min on 4 vCPUs (Intel Xeon).", "r²SCAN+SOC single point with band energies (16 atoms, 49 k-points, with a search for the band edges over many further k-points): 29 s on 16 vCPUs (AMD EPYC).", "Together these used 2.2 vCPU-hours."]}}